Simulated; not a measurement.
{"formula": "Zr4FeZn", "space_group": "P4/mcc", "property": "magnetocrystalline anisotropy and orbital moments", "method": {"name": "r²SCAN with spin–orbit coupling, in the projected form, by second variation, summed by tetrahedra", "program": "dft", "known_error": "On 20 ferromagnetic metals in our tests, given their measured structures and orders, it had the measured easy direction for 16 and the anisotropy constant within a factor of two for 10, but another order can reverse its sign. r²SCAN has no unique form for spins that can tilt. On 60 random magnets with small cells, in the DFT code but with smearing, older PAW data and coarser k-meshes, the spin–orbit part in its multicollinear form, which we trust less, differed from the projected form's by a median of 21%, and had the other sign for 6. In the projected form, second variation came within 10% of self-consistent runs for 56 of the 58 of those that had both."}, "notes": ["The anisotropy is for 0 K, and includes the dipolar energy. We haven't tested the orbital moments against measurements.", "The remaining notes are on the crystal's structure and ground state.", "r²SCAN puts the magnetic metals Cr, Fe and Co too low in energy beside many of their compounds, so one that has been made can seem unstable, most of all where that element is among its competing phases.", "r²SCAN can give a metal moments that are too large, or that the real one lacks, and can choose the wrong order."], "values": {"anisotropy_constant_MJ_per_m3": -0.53, "anisotropy_energy_meV_per_magnetic_atom": -0.39, "easy_plane_at_right_angles_to": "c", "direction_is_clear_of_the_k_point_error": true, "orbital_moments_μB": {"spins along c": {"Zr": -0.011, "Fe": 0.034}, "spins along a": {"Zr": -0.011, "Fe": 0.039}}}, "structure": {"cell": {"a": 6.673, "c": 5.288}, "sites": [["Zr", "8m", 0.1514, 0.331, 0], ["Fe", "2a", 0, 0, 0.25], ["Zn", "2c", 0.5, 0.5, 0.25]], "relaxed_in": "r²SCAN", "starting_structure": "a calculated one from the Alexandria database"}, "ground_state": {"method": "r²SCAN", "program": "dft", "energy_above_hull_meV_per_atom": 57, "magnetic_order": "antiferromagnetic"}, "notes_on_the_results": {"notes": ["In the calculated order, spins are parallel out to 5.29 Å, and opposed in all of the Fe–Fe pairs at 6.67 Å and in all at 7.18 Å. The real crystal's pattern can be another.", "Spin–orbit coupling is added to the collinear state by second variation. In r²SCAN the spin moments within atomic spheres are Zr ±0.23, Fe ±2.14 μB.", "The spins lie in the plane at right angles to c. Along c they cost 0.389 meV per magnetic atom more, so K = −0.53 MJ/m³, to within about 0.01 from the k-points and how they are summed.", "In meV per magnetic atom, the energy along a less that along c is made of −0.44 from spin–orbit coupling in second variation with smearing, +0.01 from removing the smearing and +0.04 from the dipolar fields between the atoms (without a sample's shape). Half the change in each element's spin–orbit energy is Zr −0.30, Fe −0.16, Zn +0.02. That splits what two elements cause together equally between them, and would add up to the first part if second order were exact.", "Orbital moments are means over a site's atoms, projected on orthogonalised (Löwdin) atomic orbitals, in second variation, and positive where parallel to the atom's spin.", "The dipolar part is summed over the spin density of the run without spin–orbit coupling. It leaves out each atom's field on itself, taking an atom to be all the points that lie nearest to it.", "In its projected form, r²SCAN sees the spin density only along the direction that is being tested, so a tilt of the spins away from that direction has no exchange field.", "The finest k-mesh has 864 points. The directions' energies are summed on it by tetrahedra, which have no smearing but converge more slowly with the k-mesh. The density, the spin and orbital moments and the elements' shares have a Gaussian smearing of 0.1 eV. The PAW data and the cutoff, of 561 eV, are the defaults of the DFT code."]}, "run_times": {"this_property": ["r²SCAN single point (24 atoms, 108 k-points, spin-polarised): 28 s on 8 vCPUs (Intel Xeon).", "NumPy and SciPy, dipolar sum over the spin density: 10 s on 8 vCPUs (Intel Xeon).", "r²SCAN single point with force-theorem magnetic anisotropy, continued from the converged state (24 atoms, 108 k-points, 864-point k-mesh for the non-self-consistent bands, spin-polarised): 5.6 min on 8 vCPUs (Intel Xeon).", "Together these used 50 vCPU-minutes."]}}